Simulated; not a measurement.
{"formula": "Cu2AlTe3", "space_group": "Cc", "property": "Bader charges", "method": {"name": "r²SCAN+rVV10, with Bader's analysis of the density", "program": "our DFT code", "known_error": "In our tests on over 100 crystals, our DFT code's and VASP's mean charges of an element differed by 0.01 e in the median, and by about 0.3 e at most, in perchlorates, where our DFT code's match a calculation with all the electrons."}, "notes": ["Sites are numbered by element in the order of the structure's list, and are given only where an element's atoms differ by 0.05 e or more.", "A Bader charge is not an oxidation state: in a salt it's usually smaller, and in an alloy it also counts how the atoms share the space.", "Our own script averages the atoms' charges, and gives any maximum of the density on a bond between two like atoms of a non-metal or metalloid to those atoms.", "Electrons between the atoms, as in an electride, count as an atom's unless the density has a maximum there.", "The values leave out spin–orbit coupling."], "structure": {"cell": {"a": 7.31, "b": 12.611, "c": 7.232, "beta": 109.5}, "sites": [["Cu", "4a", 0, 0.0825, 0], ["Cu", "4a", 0.0086, 0.2495, 0.5013], ["Al", "4a", 0.0127, 0.4134, 0.0105], ["Te", "4a", 0.3734, 0.0869, 0.1218], ["Te", "4a", 0.3769, 0.2558, 0.6295], ["Te", "4a", 0.3914, 0.4157, 0.1291]], "relaxed_in": "r²SCAN+rVV10", "starting_structure": "a calculated one from the Alexandria database"}, "values": {"mean_charges_e": {"Cu": 0.22, "Al": 1.95, "Te": -0.8}, "charges_of_unlike_sites_e": {"Te1": -1.01, "Te2": -0.69, "Te3": -0.69}, "mean_basin_volumes_Å3": {"Cu": 16.5, "Al": 8.8, "Te": 38.5}}, "ground_state": {"method": "r²SCAN+rVV10", "program": "our DFT code", "energy_above_hull_meV_per_atom": 6, "magnetic_order": "none"}, "run_times": {"this_property": ["Our DFT code, r²SCAN+rVV10 single point with Bader charges (12 atoms, 288 k-points): 43 s on 16 vCPUs (AMD EPYC)."]}}